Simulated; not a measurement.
{"material": "amorphous SiO₂/largely crystalline HfO₂ with an oxide layer of 75% Ac and 25% Ga", "family": "dipole layers between amorphous silica and largely crystalline hafnia", "design": {"dopant": "Ac", "codopant": "Ga", "share": 25}, "added_cations_1e14_per_cm2": {"Ac": 5.44, "Ga": 1.81}, "method": "Learned potentials made this structure. NEP89 quenched the two films, and PET-MAD relaxed them, and then, with every mass set to 25 u, melted the middle of the stack at 5000 K, held it at 3200 K for 4.5 ps, cooled it to 1400 K in 9 ps and then to 100 K, and relaxed it. r²SCAN at 500 eV (PAW, Γ point, dipole correction) then relaxed it for up to 12 steps, towards 0.12 eV/Å. Atoms tagged 0 stayed where the potentials put them, and those tagged 2 moved as one body. The undoped stacks' and crystalline oxides' values were calculated beforehand in the DFT code, with the same PAW files. A threshold shift is the vacuum step of a blank, which is the same stack with a layer of HfO₂, less this stack's.", "check_against_measurements": "This method missed its check: for six elements, differences between mean shifts were 0.32 V off, where 0.25 was allowed and predicting no change gives 0.44. That supports a large change's direction, and not its size. The other quantities are unchecked. No measured shift was compared for Ac. No measured shift was compared for Ga.", "limits": "There is no silicon channel, gate metal or fixed charge, and the layer was put at the interface by hand. The potentials have no explicit long-range electrostatics. PET-MAD's energies favour large dipoles more than r²SCAN's do, so it probably exaggerates differences between layers. The slab's free faces can set its gap. The melt's height is fixed by an assumed volume for each oxide, which the added thickness mostly repeats.", "note": "This is one small glass. Its step scatters from glass to glass by 0.6 to 1.2 V, depending on the layer, so only the mean of many is a prediction. A state's shares are as the DFT code divides it among the atoms, and another division would give other shares.", "zero_of_the_shifts": "The blank only adds HfO₂ to HfO₂, which should shift nothing, yet its vacuum step lies 0.26 ± 0.05 V from that of the stack with no layer, for an unknown cause. So the zero of these shifts is unsure by about that much, and those from the blank were mostly more negative than the measured ones.", "threshold_shift_of_all_cells_V": {"mean": -0.491, "standard_error": 0.072, "cells": 126, "mean_from_the_stack_with_no_layer": -0.238}, "r2SCAN": {"vacuum_step_hafnia_less_silica_eV": -0.335, "slab_gap_eV": 4.15, "highest_filled_state_shares": {"O": 0.93, "Si": 0.0, "Hf": 0.02, "Ac": 0.04, "Ga": 0.01}, "lowest_empty_state_shares": {"O": 0.68, "Si": 0.12, "Hf": 0.04, "Ac": 0.1, "Ga": 0.06}, "threshold_shift_V": -1.236, "largest_force_left_eV_per_angstrom": 0.109, "dopants": {"Ac": {"effective_coordination_number": 5.41, "oxygen_bond_angstrom": 2.517, "share_of_its_oxygens_on_Si": 0.27, "share_of_its_oxygens_on_Hf": 0.55}, "Ga": {"effective_coordination_number": 3.91, "oxygen_bond_angstrom": 1.87, "share_of_its_oxygens_on_Si": 0.29, "share_of_its_oxygens_on_Hf": 0.29}}, "Si_O_Si_bridges": 45, "oxygens_on_one_Si": 6, "O_O_bonds": 0}, "structure_from_the_learned_potentials": {"cell_angstrom": [10.5, 10.5, 30.0], "elements": "O Si Si O O Si Si O O Si O O O O O O Si Si O O O O O Si O O O O O Si O O Si Si Si O O O O O Si O Si O O Si O Si O O O O O O Si Si Si O Si O Si O O O O O Si Si Si O O O O O O O Hf O O Hf Hf O Hf O Hf O O Hf O O O Hf O O Hf O Hf O O Hf O O O O Hf O O O Hf Hf O O O Hf O Hf O Hf O O O Hf O Hf O Hf O O O Hf O O Hf O O Hf O Hf O O O Hf O O O O O Ac Ac O Ga Ac O O O O O O Ac O O Ac Ga Ac", "tags": "01110110100100100000110011110000010110001101001101000110001101001101100012212112121121211212222111121122221221122221211121122112121112212211212211111111111111111111", "positions_angstrom": [[3.617, 1.126, 7.564], [8.921, 4.785, 12.651], [9.089, 1.742, 12.13], [7.311, 0.557, 9.755], [2.63, 7.328, 5.737], [8.459, 6.303, 10.104], [3.466, 1.039, 11.492], [6.095, 4.151, 5.974], [4.982, 8.527, 14.053], [1.507, 3.139, 6.36], [9.418, 0.23, 6.191], [0.521, 8.531, 12.331], [2.141, 4.634, 6.121], [0.182, 6.115, 6.183], [6.091, 2.846, 10.35], [10.441, 2.784, 6.028], [6.279, 2.517, 6.165], [1.749, 6.162, 6.513], [7.219, 9.412, 7.043], [8.988, 1.961, 8.114], [3.441, 1.97, 12.798], [9.458, 3.214, 12.728], [2.459, 2.173, 5.463], [8.832, 9.543, 7.144], [9.951, 6.058, 13.0], [2.018, 8.242, 10.22], [8.988, 7.55, 11.011], [7.701, 4.903, 13.714], [9.32, 8.074, 6.748], [2.61, 7.685, 8.833], [4.846, 8.746, 6.504], [6.202, 2.205, 7.763], [6.778, 5.261, 6.965], [4.403, 7.427, 13.051], [9.443, 6.507, 7.119], [9.586, 1.441, 10.611], [7.423, 1.608, 12.145], [1.699, 2.822, 7.955], [9.465, 6.393, 8.751], [7.808, 2.2, 5.713], [9.193, 9.912, 14.115], [5.029, 7.513, 11.527], [3.26, 8.761, 6.281], [8.848, 8.424, 13.531], [5.09, 1.649, 5.448], [9.194, 1.832, 6.489], [2.91, 1.641, 10.089], [2.018, 8.703, 11.756], [9.324, 9.931, 8.642], [8.692, 4.967, 11.033], [3.969, 6.852, 9.147], [2.619, 8.9, 7.758], [6.53, 4.688, 8.464], [7.818, 10.484, 14.716], [6.441, 1.33, 10.843], [3.077, 2.262, 8.591], [6.088, 8.315, 7.41], [6.265, 6.781, 6.92], [9.713, 7.596, 12.441], [2.552, 10.235, 11.891], [3.602, 1.123, 5.933], [5.012, 1.031, 15.302], [8.343, 5.433, 6.62], [1.749, 6.509, 8.121], [2.817, 7.794, 12.804], [4.164, 9.7, 20.573], [5.746, 3.326, 8.842], [8.851, 0.85, 9.283], [5.402, 7.2, 9.996], [5.972, 8.356, 9.043], [3.092, 10.142, 5.43], [4.138, 3.494, 8.691], [1.361, 4.479, 18.652], [0.284, 7.912, 22.546], [0.332, 9.663, 24.501], [9.044, 7.578, 19.442], [1.698, 9.662, 23.026], [6.732, 4.224, 18.876], [8.028, 9.748, 17.272], [6.947, 2.655, 23.045], [0.269, 8.099, 20.385], [5.536, 0.91, 22.556], [8.146, 2.872, 19.677], [1.58, 0.798, 18.814], [9.539, 4.406, 24.137], [4.204, 4.722, 18.552], [8.391, 9.659, 24.566], [0.341, 4.307, 20.487], [2.837, 6.32, 16.621], [8.058, 4.405, 22.758], [1.311, 7.993, 18.644], [6.947, 6.156, 23.044], [3.134, 9.66, 24.56], [8.393, 6.159, 24.566], [1.698, 2.661, 23.023], [6.702, 9.58, 20.846], [5.209, 7.84, 20.419], [9.858, 2.112, 18.623], [9.51, 2.601, 21.053], [6.95, 9.657, 23.04], [1.5, 9.679, 20.851], [2.653, 9.517, 16.657], [5.577, 2.655, 24.517], [5.531, 4.404, 22.558], [1.697, 6.162, 23.026], [2.813, 7.912, 22.742], [1.216, 6.204, 20.736], [8.062, 7.907, 22.753], [9.537, 7.908, 24.136], [5.237, 4.409, 20.391], [6.617, 6.122, 20.771], [5.533, 7.901, 22.557], [8.392, 2.655, 24.57], [9.539, 0.908, 24.135], [5.578, 6.153, 24.517], [2.989, 9.738, 18.811], [0.282, 4.41, 22.545], [5.429, 0.834, 20.353], [9.582, 9.931, 20.146], [9.1, 4.791, 19.658], [0.334, 2.661, 24.502], [1.289, 2.587, 17.812], [7.176, 1.125, 19.032], [4.28, 4.409, 24.138], [5.576, 9.657, 24.507], [2.846, 6.074, 18.855], [2.915, 2.089, 16.917], [2.815, 0.909, 22.74], [6.683, 2.712, 21.019], [4.28, 7.908, 24.138], [4.442, 2.529, 19.982], [5.953, 6.217, 16.078], [0.319, 1.023, 20.447], [2.811, 4.414, 22.742], [0.333, 6.159, 24.503], [7.908, 9.395, 19.181], [0.286, 0.915, 22.544], [4.282, 0.908, 24.137], [3.886, 7.86, 18.792], [1.535, 2.694, 20.85], [8.064, 0.908, 22.75], [7.755, 6.098, 18.785], [3.135, 2.66, 24.553], [3.134, 6.162, 24.558], [10.425, 9.833, 15.181], [6.826, 6.383, 10.115], [4.31, 3.866, 15.425], [8.769, 1.433, 16.416], [5.093, 2.654, 17.405], [9.716, 0.591, 13.064], [7.402, 5.139, 15.653], [5.828, 9.275, 16.063], [4.709, 0.214, 18.35], [4.007, 6.108, 20.63], [0.479, 2.204, 16.062], [5.064, 0.612, 11.268], [7.182, 3.256, 15.862], [4.401, 5.945, 13.685], [1.033, 7.86, 16.295], [6.546, 7.849, 18.786], [8.502, 5.86, 16.943], [2.459, 0.865, 15.013], [4.261, 5.689, 15.555], [5.578, 2.899, 13.823]]}, "structure_after_r2SCAN": {"cell_angstrom": [10.5, 10.5, 30.0], "elements": "O Si Si O O Si Si O O Si O O O O O O Si Si O O O O O Si O O O O O Si O O Si Si Si O O O O O Si O Si O O Si O Si O O O O O O Si Si Si O Si O Si O O O O O Si Si Si O O O O O O O Hf O O Hf Hf O Hf O Hf O O Hf O O O Hf O O Hf O Hf O O Hf O O O O Hf O O O Hf Hf O O O Hf O Hf O Hf O O O Hf O Hf O Hf O O O Hf O O Hf O O Hf O Hf O O O Hf O O O O O Ac Ac O Ga Ac O O O O O O Ac O O Ac Ga Ac", "tags": "01110110100100100000110011110000010110001101001101000110001101001101100012212112121121211212222111121122221221122221211121122112121112212211212211111111111111111111", "positions_angstrom": [[3.617, 1.126, 7.564], [9.023, 4.812, 12.575], [9.151, 1.773, 12.093], [7.334, 0.568, 9.754], [2.63, 7.328, 5.737], [8.445, 6.306, 10.1], [3.512, 1.051, 11.47], [6.095, 4.151, 5.974], [4.933, 8.647, 13.98], [1.507, 3.139, 6.36], [9.418, 0.23, 6.191], [0.508, 8.604, 12.203], [2.141, 4.634, 6.121], [0.182, 6.115, 6.183], [6.095, 2.852, 10.343], [10.441, 2.784, 6.028], [6.279, 2.517, 6.165], [1.749, 6.162, 6.513], [7.219, 9.412, 7.043], [8.988, 1.961, 8.114], [3.483, 2.056, 12.702], [9.569, 3.245, 12.655], [2.459, 2.173, 5.463], [8.832, 9.543, 7.144], [10.079, 6.073, 12.864], [2.036, 8.275, 10.193], [8.932, 7.566, 11.002], [7.806, 4.997, 13.616], [9.32, 8.074, 6.748], [2.61, 7.685, 8.833], [4.846, 8.746, 6.504], [6.202, 2.205, 7.763], [6.778, 5.261, 6.965], [4.397, 7.499, 13.027], [9.443, 6.507, 7.119], [9.638, 1.46, 10.57], [7.484, 1.673, 12.113], [1.699, 2.822, 7.955], [9.465, 6.393, 8.751], [7.808, 2.2, 5.713], [9.27, 9.936, 14.07], [5.0, 7.576, 11.494], [3.26, 8.761, 6.281], [8.936, 8.418, 13.533], [5.09, 1.649, 5.448], [9.194, 1.832, 6.489], [2.92, 1.612, 10.059], [2.035, 8.729, 11.732], [9.324, 9.931, 8.642], [8.726, 4.952, 10.965], [3.969, 6.852, 9.147], [2.619, 8.9, 7.758], [6.53, 4.688, 8.464], [7.897, 10.512, 14.647], [6.478, 1.343, 10.852], [3.077, 2.262, 8.591], [6.088, 8.315, 7.41], [6.265, 6.781, 6.92], [9.75, 7.617, 12.388], [2.614, 10.241, 11.872], [3.602, 1.123, 5.933], [5.138, 1.195, 15.176], [8.343, 5.433, 6.62], [1.749, 6.509, 8.121], [2.787, 7.785, 12.778], [4.359, 9.836, 20.466], [5.746, 3.326, 8.842], [8.868, 0.852, 9.285], [5.397, 7.21, 10.0], [5.972, 8.356, 9.043], [3.092, 10.142, 5.43], [4.138, 3.494, 8.691], [1.576, 4.609, 18.547], [0.488, 8.052, 22.427], [0.537, 9.803, 24.381], [9.262, 7.71, 19.313], [1.903, 9.801, 22.906], [6.947, 4.374, 18.758], [8.25, 9.838, 17.181], [7.152, 2.794, 22.925], [0.472, 8.24, 20.281], [5.74, 1.049, 22.436], [8.352, 3.01, 19.569], [1.76, 0.899, 18.72], [9.744, 4.545, 24.017], [4.432, 4.872, 18.444], [8.596, 9.799, 24.447], [0.553, 4.45, 20.363], [2.993, 6.464, 16.574], [8.263, 4.544, 22.638], [1.524, 8.107, 18.577], [7.152, 6.295, 22.925], [3.338, 9.799, 24.441], [8.598, 6.298, 24.447], [1.903, 2.8, 22.904], [6.906, 9.721, 20.741], [5.403, 7.983, 20.299], [10.055, 2.212, 18.532], [9.708, 2.75, 20.947], [7.155, 9.796, 22.92], [1.691, 9.812, 20.76], [2.819, 9.61, 16.584], [5.782, 2.794, 24.397], [5.736, 4.544, 22.438], [1.902, 6.301, 22.906], [3.018, 8.051, 22.622], [1.418, 6.335, 20.651], [8.266, 8.046, 22.633], [9.742, 8.047, 24.016], [5.448, 4.549, 20.262], [6.839, 6.264, 20.665], [5.738, 8.04, 22.438], [8.596, 2.794, 24.45], [9.744, 1.048, 24.016], [5.782, 6.293, 24.397], [3.185, 9.86, 18.661], [0.486, 4.55, 22.425], [5.628, 0.956, 20.222], [9.785, 10.048, 20.051], [9.322, 4.922, 19.512], [0.539, 2.8, 24.382], [1.462, 2.709, 17.708], [7.393, 1.258, 18.916], [4.485, 4.548, 24.019], [5.781, 9.797, 24.388], [3.06, 6.212, 18.736], [3.088, 2.169, 16.884], [3.02, 1.049, 22.62], [6.897, 2.861, 20.905], [4.485, 8.047, 24.019], [4.654, 2.662, 19.897], [6.113, 6.425, 15.929], [0.508, 1.148, 20.327], [3.016, 4.553, 22.623], [0.538, 6.298, 24.383], [8.114, 9.519, 19.077], [0.491, 1.054, 22.425], [4.486, 1.047, 24.017], [4.105, 7.998, 18.676], [1.73, 2.824, 20.735], [8.269, 1.047, 22.63], [7.966, 6.237, 18.678], [3.339, 2.8, 24.433], [3.339, 6.302, 24.438], [10.529, 9.902, 15.102], [6.806, 6.371, 10.116], [4.408, 4.014, 15.399], [8.911, 1.537, 16.314], [5.296, 2.758, 17.299], [9.768, 0.598, 12.987], [7.533, 5.285, 15.577], [5.946, 9.378, 15.984], [4.938, 0.314, 18.239], [4.222, 6.252, 20.528], [0.635, 2.35, 15.972], [5.104, 0.614, 11.244], [7.324, 3.429, 15.761], [4.478, 6.014, 13.631], [1.105, 7.961, 16.242], [6.746, 7.981, 18.681], [8.68, 6.035, 16.812], [2.61, 0.992, 14.939], [4.402, 5.823, 15.527], [5.628, 3.106, 13.712]]}, "run_times": ["melt and quench of 2 cells with the learned potential PET-MAD, 64 runs (164 atoms): 3,773 to 7,438 s each on 4 vCPUs (AMD EPYC).", "r²SCAN relaxation, 128 runs (164 atoms): 340 to 8,489 s each on 16 vCPUs (AMD EPYC, Intel Xeon).", "HSE06 single point, 4 runs (164 atoms): 819 to 1,460 s each on 16 vCPUs (AMD EPYC)."]}